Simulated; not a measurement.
{"fragment": "SiH2OC(CH3)(CHC(CH3)(O))", "formula": "SiC5H9O2", "face": "Mo(321)", "about": "Part of a network of reactions for the thermal atomic layer deposition of Mo on itself. The slab was cut from the crystal at rev-vdW-DF2's lattice (a = 3.149 Å), and is 8.2 Å thick, with its lowest 45% of atoms held. It has narrow (110) terraces, between close-packed steps. In rev-vdW-DF2's tests of this slab with Cl, CO and an adatom, a finer k-mesh than the energies' moved an energy of adsorption by up to 0.02 eV (0.9%), a wider cell (where the site was the same) by 0.010 eV (0.5%), and more held layers by 0.007 eV (0.4%), where the percentages are of those energies' mean size.", "method": "Plane-wave PAW DFT. rev-vdW-DF2 made the structures and vibrations, from starts that learned potentials proposed, and r²SCAN+rVV10, optB88-vdW and RPBE are single points on those structures. optB88-vdW is close kin to rev-vdW-DF2, so their agreement shows little, and RPBE has no dispersion, so it binds large fragments too weakly. A star marks what is adsorbed. Each fragment is alone in its cell on a clean face, where a film that grows is crowded and rough. Energies are electronic, with no zero-point energy unless they say so. The slab is Mo66, with its lowest 30 atoms held, in a cell of 1.11 nm² by 25 Å, with a dipole correction. Its k-mesh is 2×2 shifted for structures and 3×3 for energies, which are extrapolated from a Gaussian smearing of 0.2 eV. Each energy had a search for lower electronic states. rev-vdW-DF2's also tested for a magnet, and the other methods have spin only where it found one. Free molecules and solids were relaxed in rev-vdW-DF2 too, in cells and meshes of their own, and each method has one cutoff for them and the slab. Atoms count as bonded within 1.22 times the sum of their covalent radii plus 0.1 Å, and hollows of different stacking aren't told apart. Wavenumbers are with the slab held still, so by the reduced mass the stretch of a bond to one of its atoms is too low, by up to about half where that atom is much the lighter.", "search": "The learned potential PET-MAD relaxed 112 starts, which were made by docking it at random sites. It then tried 96 changes to the lowest. Another learned potential relaxed 144 more starts. DFT relaxed 5 of the proposed structures.", "known_errors": ["Against 9 binding energies of H, O and small molecules on Ru, Rh and Ir, derived from measurements, the mean absolute error was 0.33 eV (29% of the mean size) in rev-vdW-DF2, 0.49 (43%) in r²SCAN+rVV10, 0.33 (29%) in optB88-vdW and 0.29 (25%) in RPBE. In rev-vdW-DF2, all of them were too strong. RPBE's error is mostly that of NH₃ and two alkanes, which it binds too weakly or not at all. In rev-vdW-DF2, 7 differences between them of over 0.2 eV (0.61 on average) were 25% off, and 100% had the right sign. So rev-vdW-DF2 missed our pass mark (0.2 eV and 25%, with differences under 50% off and 85% right in sign). Trends between faces are barely tested. No measured case had a halogen, a precursor or a large ligand, or was on Mo or a compound.", "A random 75 early fragments were searched again, about three times as hard and from another seed. In rev-vdW-DF2 that found a state over 0.1 eV lower (3% of a mean formation energy) in 6 of them, by at most 0.8 eV. The larger ones among them had had about 50 to 65 starts on PET-MAD, where later ones have 112."], "first_starts_that_became_something_else_on_PET-MAD": {"SiHOC(CH3)(CHC(CH3)(O))* + H*": 23, "acac* + SiH* + H*": 11, "SiOC(CH3)(CHC(CH3)(O))* + 2 H*": 8, "cyclo[C(CH3)(CHC(CH3)(O))OSiH2]*": 4, "others": 12}, "formation_energy_eV": {"reaction": "5 CH4(g) + 2 H2O(g) + SiH4(g) → SiH2OC(CH3)(CHC(CH3)(O))* + 9.5 H2(g)", "rev-vdW-DF2": 0.32, "r²SCAN+rVV10": 0.42, "optB88-vdW": 0.52, "RPBE": 3.54, "range": "3.22 eV, 268% of their mean size (0.20 eV without RPBE)", "signs": "agree"}, "in_rev-vdW-DF2": {"bonded": "C to 2 Mo; O to 2 Mo; C to 3 Mo; H to 1 Mo (×3); C to 1 Mo; Si to 6 Mo", "bonds_to_the_slab_Å": {"C5–Mo(s)": [2.18, 2.57], "O6–Mo(s)": [2.06, 2.21], "C7–Mo(s)": [2.38, 2.43, 2.6], "H8–Mo(s)": [2.07], "C9–Mo(s)": [2.25], "Si15–Mo(s)": [2.51, 2.58, 2.63, 2.96, 2.97, 3.08], "H16–Mo(s)": [1.92], "H17–Mo(s)": [1.87]}, "own_bonds_Å": {"C1–C5": 1.53, "C5–O6": 1.41, "C5–C7": 1.52, "C7–H8": 1.14, "C7–C9": 1.49, "C9–C10": 1.51, "C9–O14": 1.42, "O14–Si15": 1.7, "Si15–H16": 1.66, "Si15–H17": 1.69}, "bader_charge_e": -1.88, "bader_charges_e": {"C1": -0.0, "C5": 0.23, "O6": -1.04, "C7": -0.35, "C9": 0.3, "C10": 0.03, "O14": -1.3, "Si15": 1.4}, "work_function_eV": {"clean": 4.45, "with_it": 4.27}, "d_band_centre_of_the_bonded_atoms_when_clean_eV": -0.2, "largest_move_of_a_slab_atom_Å": 0.15, "wavenumbers_cm-1": "104 123 133 161 175 207 230 253 264 276 288 298 354 360 397 449 487 521 528 544 649 690 763 801 904 963 966 997 1008 1046 1099 1128 1145 1194 1216 1222 1331 1335 1341 1386 1395 1410 1421 1424 2487 2767 2853 2913 2918 2990 3026", "poses_and_their_eV_above_it_on_the_structures_mesh": [["C to 2 Mo; O to 2 Mo; C to 3 Mo; H to 1 Mo (×3); C to 1 Mo; Si to 6 Mo", 0.0], ["C to 1 Mo (×3); O to 2 Mo; C to 2 Mo; H to 1 Mo (×3); Si to 5 Mo", 0.06], ["C to 1 Mo (×2); O to 3 Mo; C to 2 Mo; Si to 5 Mo; H to 1 Mo (×2)", 0.2], ["C to 1 Mo (×2); O to 3 Mo; C to 2 Mo; Si to 6 Mo; H to 1 Mo (×2)", 0.38]], "structure_Å": "C1 0.00 0.00 2.23; H2 0.42 -0.18 3.23; H3 -1.06 -0.36 2.27; H4 -0.03 1.07 2.00; C5 0.81 -0.79 1.20; O6 0.67 -2.16 1.53; C7 2.16 -0.15 0.92; H8 2.02 0.94 1.23; C9 3.43 -0.59 1.56; C10 4.03 0.31 2.62; H11 3.48 0.19 3.57; H12 5.08 0.04 2.80; H13 3.98 1.38 2.33; O14 3.46 -1.93 2.01; Si15 4.04 -2.94 0.78; H16 3.88 -4.37 1.59; H17 5.68 -2.69 1.09; Mo(s) 1.06 -0.79 -1.35; Mo(s) -0.91 -1.55 0.09; Mo(s) 1.11 -3.51 0.04; Mo(s) 2.08 1.66 -0.70; Mo(s) 3.99 -0.32 -0.60; Mo(s) 5.09 -4.57 -1.47; Mo(s) 3.05 -2.72 -1.52; Mo(s) 6.05 -2.20 -0.67; Mo(s) 3.15 -5.31 0.08"}, "run_times": ["a search for a fragment's poses with the learned potential PET-MAD (83 atoms): 831 s on 16 vCPUs (AMD EPYC).", "relaxations with a learned potential, and not DFT (83 atoms): 30 s on one shared H100.", "rev-vdW-DF2 relaxation of a slab, 6 runs (66 to 83 atoms): 29 to 296 s each on 16 vCPUs (AMD EPYC, Intel Xeon).", "rev-vdW-DF2 single point on a slab, with a search for lower electronic states, 4 runs (66 to 83 atoms): 16 to 671 s each on 16 vCPUs (AMD EPYC, Intel Xeon).", "r²SCAN+rVV10 single point on a slab, with a search for lower electronic states, 2 runs (66 to 83 atoms): 117 to 541 s each on 16 vCPUs (AMD EPYC, Intel Xeon).", "optB88-vdW single point on a slab, with a search for lower electronic states, 2 runs (66 to 83 atoms): 36 to 93 s each on 16 vCPUs (AMD EPYC).", "RPBE single point on a slab, with a search for lower electronic states, 2 runs (66 to 83 atoms): 34 to 103 s each on 16 vCPUs (AMD EPYC, Intel Xeon).", "rev-vdW-DF2 force constants of an adsorbate by finite differences in the DFT code, 3 runs (83 atoms): 551 to 695 s each on 16 vCPUs (AMD EPYC, Intel Xeon)."]}